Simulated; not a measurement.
{"material": "amorphous SiO₂/largely crystalline HfO₂ with an oxide layer of 50% Mg and 50% Nb", "family": "dipole layers between amorphous silica and largely crystalline hafnia", "design": {"dopant": "Nb", "codopant": "Mg", "share": 50}, "added_cations_1e14_per_cm2": {"Mg": 3.63, "Nb": 3.63}, "method": "Learned potentials made this structure. NEP89 quenched the two films, and PET-MAD relaxed them, and then, with every mass set to 25 u, melted the middle of the stack at 5000 K, held it at 3200 K for 4.5 ps, cooled it to 1400 K in 9 ps and then to 100 K, and relaxed it. r²SCAN at 500 eV (PAW, Γ point, dipole correction) then relaxed it for up to 12 steps, towards 0.12 eV/Å. Atoms tagged 0 stayed where the potentials put them, and those tagged 2 moved as one body. The undoped stacks' and crystalline oxides' values were calculated beforehand in the DFT code, with the same PAW files. A threshold shift is the vacuum step of a blank, which is the same stack with a layer of HfO₂, less this stack's.", "check_against_measurements": "This method missed its check: for six elements, differences between mean shifts were 0.32 V off, where 0.25 was allowed and predicting no change gives 0.44. That supports a large change's direction, and not its size. The other quantities are unchecked. No measured shift was compared for Nb.", "limits": "There is no silicon channel, gate metal or fixed charge, and the layer was put at the interface by hand. The potentials have no explicit long-range electrostatics. PET-MAD's energies favour large dipoles more than r²SCAN's do, so it probably exaggerates differences between layers. The slab's free faces can set its gap. The melt's height is fixed by an assumed volume for each oxide, which the added thickness mostly repeats.", "note": "This is one small glass. Its step scatters from glass to glass by 0.6 to 1.2 V, depending on the layer, so only the mean of many is a prediction. A state's shares are as the DFT code divides it among the atoms, and another division would give other shares.", "zero_of_the_shifts": "The blank only adds HfO₂ to HfO₂, which should shift nothing, yet its vacuum step lies 0.26 ± 0.05 V from that of the stack with no layer, for an unknown cause. So the zero of these shifts is unsure by about that much, and those from the blank were mostly more negative than the measured ones. This layer's mean shift is negative from the blank and positive from the stack with no layer, so the calculation doesn't show which way it moves a threshold.", "threshold_shift_of_all_cells_V": {"mean": -0.062, "standard_error": 0.082, "cells": 128, "mean_from_the_stack_with_no_layer": 0.203}, "r2SCAN": {"vacuum_step_hafnia_less_silica_eV": -1.647, "slab_gap_eV": 3.444, "highest_filled_state_shares": {"Si": 0.03, "O": 0.95, "Hf": 0.01, "Mg": 0.01, "Nb": 0.0}, "lowest_empty_state_shares": {"Si": 0.01, "O": 0.32, "Hf": 0.01, "Mg": 0.0, "Nb": 0.65}, "threshold_shift_V": -0.047, "largest_force_left_eV_per_angstrom": 0.1, "dopants": {"Mg": {"effective_coordination_number": 4.27, "oxygen_bond_angstrom": 2.001, "share_of_its_oxygens_on_Si": 0.25, "share_of_its_oxygens_on_Hf": 0.62}, "Nb": {"effective_coordination_number": 4.72, "oxygen_bond_angstrom": 1.926, "share_of_its_oxygens_on_Si": 0.41, "share_of_its_oxygens_on_Hf": 0.41}}, "Si_O_Si_bridges": 42, "oxygens_on_one_Si": 12, "O_O_bonds": 0}, "structure_from_the_learned_potentials": {"cell_angstrom": [10.5, 10.5, 29.0], "elements": "Si O O O O O Si O O O O O Si Si O Si O O O Si O O O Si O Si Si Si O O Si Si O Si Si Si O O O Si Si O Si O O Si O O O O O Si O Si O O O O Si O Si O Si O O O O O O O O O O O O O O O Hf Hf O O O O O Hf Hf Hf Hf O O O O O O O Hf O Hf Hf O Hf O Hf Hf O O O O O Hf O O O O O O Hf O O O Hf O O Hf Hf O Hf O O Hf O Hf Hf O Hf O O O O O O Hf Hf O O Mg O O Mg Mg O Nb O O O Nb O Nb O O Mg O O O Nb", "tags": "1101111100111111100001001000011101100010000010000010101010100010111001111112221212212121112122112122222122211121121221121211111222122122111222111111111111111111111111", "positions_angstrom": [[0.126, 2.218, 11.768], [3.623, 5.75, 13.364], [5.498, 1.942, 7.851], [4.992, 6.014, 10.965], [9.27, 2.172, 12.678], [3.526, 7.872, 10.147], [2.461, 6.764, 9.531], [2.641, 2.055, 16.274], [8.62, 5.064, 6.751], [3.021, 6.167, 8.057], [5.611, 8.373, 12.027], [8.002, 4.354, 11.398], [5.061, 7.601, 10.619], [7.092, 3.737, 12.582], [4.149, 3.153, 17.87], [0.919, 5.32, 11.774], [7.771, 7.007, 11.447], [2.45, 4.68, 5.848], [6.457, 4.384, 8.08], [3.416, 8.642, 6.312], [3.221, 0.674, 7.491], [8.3, 5.882, 9.223], [1.993, 8.897, 7.108], [6.089, 3.212, 7.029], [8.345, 2.328, 16.549], [8.752, 9.887, 7.373], [2.376, 6.126, 6.542], [6.188, 8.374, 7.863], [5.011, 3.895, 6.025], [4.14, 1.683, 10.013], [4.569, 5.057, 12.248], [4.689, 2.124, 11.534], [9.232, 0.253, 6.074], [8.529, 5.744, 10.788], [4.044, 2.967, 16.2], [0.744, 7.982, 7.635], [3.233, 3.182, 7.844], [9.786, 8.64, 7.546], [1.095, 7.574, 9.168], [7.53, 5.58, 7.867], [8.826, 3.444, 6.652], [0.48, 1.343, 7.691], [0.002, 1.269, 6.132], [3.533, 9.895, 5.282], [2.14, 5.68, 10.711], [3.462, 3.5, 6.244], [7.404, 2.807, 6.181], [4.726, 8.61, 7.245], [8.807, 0.345, 8.692], [3.287, 2.171, 5.338], [10.474, 3.882, 15.387], [3.953, 1.818, 8.393], [10.365, 2.038, 10.183], [2.821, 0.724, 5.885], [4.595, 7.186, 15.37], [9.991, 2.781, 5.725], [4.0, 3.603, 11.768], [9.069, 2.975, 8.194], [7.278, 8.156, 12.441], [6.768, 6.92, 7.445], [9.789, 1.638, 8.752], [0.836, 6.633, 6.704], [3.636, 5.948, 15.01], [7.237, 9.408, 7.199], [6.297, 2.444, 11.924], [0.875, 3.675, 12.01], [4.436, 0.911, 12.559], [3.229, 7.18, 5.631], [1.272, 0.677, 5.371], [0.902, 6.291, 13.086], [10.103, 5.776, 10.978], [6.025, 8.264, 9.488], [9.515, 4.466, 17.847], [9.071, 5.392, 20.076], [8.856, 2.072, 19.859], [10.005, 5.375, 23.669], [1.948, 5.38, 23.708], [7.516, 3.632, 21.9], [7.467, 1.588, 18.238], [0.8, 0.125, 23.289], [0.869, 1.926, 19.866], [10.042, 3.624, 21.712], [1.949, 8.874, 23.708], [6.82, 3.55, 18.358], [4.749, 5.386, 23.65], [10.272, 0.163, 19.544], [3.38, 8.879, 22.174], [10.226, 3.576, 19.591], [5.026, 8.904, 16.46], [1.361, 3.852, 18.239], [4.751, 1.886, 23.652], [8.854, 8.928, 20.111], [10.042, 7.126, 21.712], [4.79, 7.131, 21.692], [1.242, 0.337, 17.955], [3.575, 1.817, 19.983], [8.633, 5.382, 22.196], [7.451, 7.548, 13.944], [8.632, 1.882, 22.196], [0.8, 7.127, 23.291], [7.518, 7.134, 21.901], [6.041, 0.134, 23.284], [4.749, 8.884, 23.648], [0.642, 5.24, 16.775], [0.801, 3.626, 23.291], [2.262, 0.126, 21.89], [4.79, 3.63, 21.695], [3.752, 10.127, 17.764], [8.133, 9.508, 12.273], [8.882, 0.094, 18.16], [6.042, 3.633, 23.283], [1.643, 8.915, 16.066], [3.466, 8.863, 20.057], [7.189, 5.384, 23.713], [0.81, 8.903, 19.582], [2.264, 3.63, 21.893], [10.005, 8.882, 23.668], [4.632, 7.075, 19.599], [7.273, 5.651, 16.307], [1.951, 1.876, 23.708], [2.061, 6.27, 15.495], [6.042, 7.134, 23.28], [3.686, 5.269, 20.067], [9.924, 6.725, 15.715], [2.178, 8.745, 18.063], [7.721, 5.334, 18.291], [10.364, 1.046, 14.898], [3.381, 1.879, 22.176], [7.192, 1.886, 23.718], [7.514, 0.136, 21.902], [2.342, 2.06, 18.402], [7.189, 8.885, 23.714], [3.38, 5.381, 22.176], [4.939, 10.445, 19.479], [2.261, 7.129, 21.889], [8.632, 8.885, 22.194], [6.064, 1.692, 19.793], [7.039, 8.503, 16.511], [8.579, 7.228, 18.102], [4.789, 0.132, 21.695], [10.009, 1.876, 23.664], [10.04, 0.122, 21.709], [10.002, 7.313, 19.576], [5.136, 3.62, 19.583], [4.964, 9.899, 14.822], [6.22, 0.08, 17.8], [7.635, 9.022, 18.422], [2.45, 8.602, 13.443], [5.965, 8.644, 19.427], [4.131, 9.55, 13.099], [1.411, 0.451, 15.936], [3.814, 7.538, 17.804], [9.157, 2.621, 14.964], [10.172, 8.963, 14.009], [3.815, 4.503, 15.706], [0.58, 0.714, 12.274], [8.073, 7.145, 15.69], [7.795, 3.591, 14.029], [9.408, 0.132, 13.304], [7.913, 0.778, 14.239], [6.11, 5.65, 19.452], [5.884, 1.066, 14.228], [0.924, 6.772, 18.189], [5.974, 4.835, 12.991], [5.269, 2.308, 15.502], [1.15, 7.803, 14.356]]}, "structure_after_r2SCAN": {"cell_angstrom": [10.5, 10.5, 29.0], "elements": "Si O O O O O Si O O O O O Si Si O Si O O O Si O O O Si O Si Si Si O O Si Si O Si Si Si O O O Si Si O Si O O Si O O O O O Si O Si O O O O Si O Si O Si O O O O O O O O O O O O O O O Hf Hf O O O O O Hf Hf Hf Hf O O O O O O O Hf O Hf Hf O Hf O Hf Hf O O O O O Hf O O O O O O Hf O O O Hf O O Hf Hf O Hf O O Hf O Hf Hf O Hf O O O O O O Hf Hf O O Mg O O Mg Mg O Nb O O O Nb O Nb O O Mg O O O Nb", "tags": "1101111100111111100001001000011101100010000010000010101010100010111001111112221212212121112122112122222122211121121221121211111222122122111222111111111111111111111111", "positions_angstrom": [[0.196, 2.148, 11.732], [3.565, 5.713, 13.164], [5.498, 1.942, 7.851], [5.01, 5.943, 10.817], [9.306, 2.119, 12.588], [3.512, 7.843, 10.151], [2.448, 6.744, 9.515], [2.579, 1.942, 16.004], [8.62, 5.064, 6.751], [3.021, 6.167, 8.057], [5.616, 8.275, 11.965], [7.92, 4.266, 11.285], [5.056, 7.545, 10.559], [7.031, 3.672, 12.488], [4.039, 3.051, 17.62], [0.954, 5.192, 11.698], [7.841, 6.922, 11.413], [2.45, 4.68, 5.848], [6.457, 4.384, 8.08], [3.416, 8.642, 6.312], [3.221, 0.674, 7.491], [8.333, 5.884, 9.188], [1.993, 8.897, 7.108], [6.089, 3.212, 7.029], [8.342, 2.265, 16.389], [8.752, 9.887, 7.373], [2.376, 6.126, 6.542], [6.188, 8.374, 7.863], [5.011, 3.895, 6.025], [4.114, 1.602, 9.982], [4.545, 5.004, 12.098], [4.652, 2.058, 11.478], [9.232, 0.253, 6.074], [8.544, 5.641, 10.738], [3.981, 2.848, 15.954], [0.744, 7.982, 7.635], [3.233, 3.182, 7.844], [9.786, 8.64, 7.546], [1.086, 7.563, 9.17], [7.53, 5.58, 7.867], [8.826, 3.444, 6.652], [0.48, 1.343, 7.691], [0.002, 1.269, 6.132], [3.533, 9.895, 5.282], [2.157, 5.607, 10.643], [3.462, 3.5, 6.244], [7.404, 2.807, 6.181], [4.726, 8.61, 7.245], [8.807, 0.345, 8.692], [3.287, 2.171, 5.338], [10.466, 3.788, 15.157], [3.953, 1.818, 8.393], [10.412, 2.038, 10.153], [2.821, 0.724, 5.885], [4.588, 7.056, 15.188], [9.991, 2.781, 5.725], [3.981, 3.545, 11.649], [9.069, 2.975, 8.194], [7.288, 8.106, 12.326], [6.768, 6.92, 7.445], [9.789, 1.638, 8.752], [0.836, 6.633, 6.704], [3.602, 5.855, 14.813], [7.237, 9.408, 7.199], [6.256, 2.352, 11.873], [0.993, 3.564, 12.0], [4.37, 0.846, 12.483], [3.229, 7.18, 5.631], [1.272, 0.677, 5.371], [0.861, 6.193, 12.969], [10.117, 5.531, 10.888], [6.024, 8.264, 9.478], [9.447, 4.41, 17.587], [8.91, 5.292, 19.794], [8.731, 1.972, 19.578], [9.858, 5.272, 23.38], [1.801, 5.278, 23.42], [7.369, 3.53, 21.612], [7.341, 1.479, 17.97], [0.653, 0.022, 23.0], [0.74, 1.83, 19.582], [9.896, 3.522, 21.423], [1.802, 8.771, 23.42], [6.713, 3.45, 18.1], [4.603, 5.284, 23.361], [10.149, 0.075, 19.263], [3.234, 8.776, 21.885], [10.102, 3.476, 19.314], [4.946, 8.809, 16.258], [1.276, 3.758, 17.993], [4.604, 1.783, 23.363], [8.71, 8.806, 19.83], [9.895, 7.024, 21.424], [4.644, 7.028, 21.403], [1.13, 0.228, 17.698], [3.438, 1.697, 19.71], [8.486, 5.28, 21.908], [7.465, 7.564, 13.837], [8.486, 1.78, 21.907], [0.654, 7.024, 23.002], [7.371, 7.032, 21.612], [5.894, 0.032, 22.995], [4.603, 8.781, 23.359], [0.603, 5.156, 16.54], [0.655, 3.523, 23.002], [2.115, 0.024, 21.602], [4.643, 3.527, 21.407], [3.628, 10.041, 17.506], [8.102, 9.473, 12.085], [8.754, -0.02, 17.896], [5.896, 3.531, 22.994], [1.581, 8.809, 15.85], [3.319, 8.769, 19.773], [7.043, 5.281, 23.424], [0.662, 8.814, 19.341], [2.118, 3.527, 21.605], [9.858, 8.78, 23.379], [4.513, 6.968, 19.317], [7.242, 5.555, 16.02], [1.805, 1.773, 23.419], [2.045, 6.185, 15.312], [5.896, 7.031, 22.992], [3.564, 5.168, 19.784], [9.922, 6.651, 15.511], [2.065, 8.644, 17.861], [7.617, 5.207, 17.993], [10.316, 0.928, 14.755], [3.235, 1.776, 21.888], [7.046, 1.783, 23.43], [7.367, 0.033, 21.613], [2.224, 1.958, 18.134], [7.043, 8.783, 23.425], [3.234, 5.279, 21.887], [4.804, 10.367, 19.207], [2.115, 7.027, 21.6], [8.485, 8.782, 21.906], [5.939, 1.604, 19.529], [6.931, 8.409, 16.33], [8.499, 7.127, 17.789], [4.642, 0.03, 21.406], [9.863, 1.773, 23.376], [9.894, 0.02, 21.42], [9.88, 7.209, 19.306], [5.032, 3.544, 19.309], [4.93, 9.788, 14.622], [6.089, -0.014, 17.539], [7.512, 8.924, 18.187], [2.403, 8.509, 13.261], [5.823, 8.552, 19.151], [4.061, 9.468, 12.931], [1.402, 0.324, 15.685], [3.687, 7.434, 17.548], [9.142, 2.527, 14.79], [10.118, 8.878, 13.826], [3.773, 4.374, 15.435], [0.615, 0.626, 12.189], [8.065, 7.092, 15.559], [7.75, 3.502, 13.914], [9.395, 0.049, 13.143], [7.896, 0.696, 14.08], [5.984, 5.571, 19.121], [5.869, 0.949, 14.049], [0.845, 6.685, 17.979], [5.921, 4.776, 12.889], [5.248, 2.181, 15.332], [1.1, 7.72, 14.184]]}, "run_times": ["melt and quench of 2 cells with the learned potential PET-MAD, 64 runs (166 atoms): 3,460 to 5,289 s each on 4 vCPUs (AMD EPYC).", "r²SCAN relaxation, 128 runs (166 atoms): 103 to 1,461 s each on 16 vCPUs (AMD EPYC, Intel Xeon).", "HSE06 single point, 4 runs (166 atoms): 423 to 511 s each on 16 vCPUs (AMD EPYC)."]}